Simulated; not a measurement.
{"formula": "YbAg", "space_group": "Pm-3m", "property": "surface energy and work function", "of": {"face": "(1 0 0)", "termination": "half a plane of Ag, with Yb at 1.81 Å beneath it as cut"}, "method": {"name": "r²SCAN on a slab", "program": "dft", "known_error": "In our r²SCAN tests, work functions were 0.2 eV too low on average and up to 0.7 (37 faces of 16 crystals), and five elements' mean surface energies within 21% of measurement; compounds' are untested."}, "notes": ["The surface stress is rough: in our test on one face of a metal, it went from 0.8 to 1.9 N/m with the mesh and the thickness.", "The cut leaves half of one plane on each side, and a face that ends in a whole plane can have very different values.", "The cut breaks 30.6 Yb–Ag (3.13 Å), 15.3 Ag–Ag (3.62 Å) and 7.6 Yb–Yb (3.62 Å) bonds per nm², for the two new faces together.", "The slab is bare and stoichiometric. A learned potential (PET-OMat) chose its cut and starting positions, from which r²SCAN relaxed it. A reconstruction may have been missed, and no other thickness was tried.", "The values leave out spin–orbit coupling.", "The remaining notes are on the crystal's structure and ground state.", "r²SCAN binds trivalent Yb too weakly, by about 0.6 eV for each Yb atom beyond its usual error, and divalent YbCl₂ by 0.4, in our tests against measurement. It also puts Yb's filled 4f levels too high, which narrows the gap of a compound of divalent Yb or closes it."], "caution": "The crystal's structure or ground state is in some doubt; see the notes after the results.", "values": {"surface_energy_J_per_m2": 1.03, "work_function_eV": 3.73, "tensile_surface_stress_averaged_over_directions_N_per_m": 0.2, "outer_atoms_move_out_from_slab_middle_A": {"Ag": -0.13}}, "structure": {"cell": {"a": 3.617}, "sites": [["Yb", "1a", 0, 0, 0], ["Ag", "1b", 0.5, 0.5, 0.5]], "relaxed_in": "r²SCAN", "starting_structure": "a measured one from the Crystallography Open Database", "slab": {"atoms": 16, "thickness_A": 14.5, "surface_cell": {"a": 3.62, "b": 7.23, "gamma": 90.0}}}, "ground_state": {"method": "r²SCAN", "program": "dft", "energy_above_hull_meV_per_atom": 0, "magnetic_order": "none"}, "notes_on_the_results": {"notes": ["Another cut of this face gives 1.0 J/m², as the mean of its two sides.", "The remaining notes are on the crystal's structure and ground state.", "Spin–orbit coupling takes the ground state's density of states at the Fermi level from 1.02 to 1.82 per eV per atom. So large a change may come from a sharp peak, and is then unreliable."]}, "run_times": {"this_property": ["The learned potential PET-OMat, first guess at the structure, which DFT may not use (2 atoms): 14 s on 4 vCPUs (AMD EPYC).", "The learned potential PET-OMat, screening and relaxations of candidate slabs, 3 runs (at most 112 atoms): from 16 s (1 face) to 32 s (7 faces) on 16 vCPUs, summing to 74 s.", "r²SCAN relaxation in a fixed cell, 4 runs (cell with vacuum): from 24 s (16 atoms, 50 k-points, 4 steps) to 2.3 min (28 atoms, 40 k-points, 5 steps) on 16 vCPUs (Intel Xeon), summing to 3.6 min.", "r²SCAN relaxation in a fixed cell (8 atoms, 100 k-points, cell with vacuum, 4 steps): 20 s on 4 vCPUs (Intel Xeon).", "r²SCAN single point, 3 runs (cell with vacuum): from 19 s (16 atoms, 120 k-points) to 3.4 min (28 atoms, 77 k-points) on 16 vCPUs, summing to 4.1 min.", "r²SCAN single point, 7 runs: from 17 s (2 atoms, 4,050 k-points) to 2.5 min (4 atoms, 2,464 k-points) on 4 vCPUs (Intel Xeon), summing to 6.4 min.", "Together these used 2.9 vCPU-hours.", "These runs were for 5 cuts of its faces together."]}}